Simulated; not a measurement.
{"material": "amorphous SiO₂/largely crystalline HfO₂ with an oxide layer of 50% Mg and 50% Zr", "family": "dipole layers between amorphous silica and largely crystalline hafnia", "design": {"dopant": "Zr", "codopant": "Mg", "share": 50}, "added_cations_1e14_per_cm2": {"Mg": 3.63, "Zr": 3.63}, "method": "Learned potentials made this structure. NEP89 quenched the two films, and PET-MAD relaxed them, and then, with every mass set to 25 u, melted the middle of the stack at 5000 K, held it at 3200 K for 4.5 ps, cooled it to 1400 K in 9 ps and then to 100 K, and relaxed it. r²SCAN at 500 eV (PAW, Γ point, dipole correction) then relaxed it for up to 12 steps, towards 0.12 eV/Å. Atoms tagged 0 stayed where the potentials put them, and those tagged 2 moved as one body. The undoped stacks' and crystalline oxides' values were calculated beforehand in the DFT code, with the same PAW files. A threshold shift is the vacuum step of a blank, which is the same stack with a layer of HfO₂, less this stack's.", "check_against_measurements": "This method missed its check: for six elements, differences between mean shifts were 0.32 V off, where 0.25 was allowed and predicting no change gives 0.44. That supports a large change's direction, and not its size. The other quantities are unchecked. No measured shift was compared for Zr.", "limits": "There is no silicon channel, gate metal or fixed charge, and the layer was put at the interface by hand. The potentials have no explicit long-range electrostatics. PET-MAD's energies favour large dipoles more than r²SCAN's do, so it probably exaggerates differences between layers. The slab's free faces can set its gap. The melt's height is fixed by an assumed volume for each oxide, which the added thickness mostly repeats.", "note": "This is one small glass. Its step scatters from glass to glass by 0.6 to 1.2 V, depending on the layer, so only the mean of many is a prediction. A state's shares are as the DFT code divides it among the atoms, and another division would give other shares.", "zero_of_the_shifts": "The blank only adds HfO₂ to HfO₂, which should shift nothing, yet its vacuum step lies 0.26 ± 0.05 V from that of the stack with no layer, for an unknown cause. So the zero of these shifts is unsure by about that much, and those from the blank were mostly more negative than the measured ones. This layer's mean shift is negative from the blank and positive from the stack with no layer, so the calculation doesn't show which way it moves a threshold.", "threshold_shift_of_all_cells_V": {"mean": -0.186, "standard_error": 0.068, "cells": 127, "mean_from_the_stack_with_no_layer": 0.075}, "r2SCAN": {"vacuum_step_hafnia_less_silica_eV": 0.426, "slab_gap_eV": 3.448, "highest_filled_state_shares": {"O": 0.95, "Si": 0.0, "Hf": 0.04, "Zr": 0.0, "Mg": 0.0}, "lowest_empty_state_shares": {"O": 0.66, "Si": 0.33, "Hf": 0.0, "Zr": 0.01, "Mg": 0.01}, "threshold_shift_V": -1.402, "largest_force_left_eV_per_angstrom": 0.108, "dopants": {"Mg": {"effective_coordination_number": 4.91, "oxygen_bond_angstrom": 2.046, "share_of_its_oxygens_on_Si": 0.25, "share_of_its_oxygens_on_Hf": 0.6}, "Zr": {"effective_coordination_number": 4.54, "oxygen_bond_angstrom": 2.041, "share_of_its_oxygens_on_Si": 0.29, "share_of_its_oxygens_on_Hf": 0.53}}, "Si_O_Si_bridges": 44, "oxygens_on_one_Si": 8, "O_O_bonds": 0}, "structure_from_the_learned_potentials": {"cell_angstrom": [10.5, 10.5, 29.0], "elements": "O O O O O O Si O Si Si Si O O O O O Si Si Si O O O O O O Si Si Si O O O Si O O O O Si O O O O Si O O O O Si Si O O Si Si O O Si O O O O O Si Si Si Si O O O Si O O O Si O O Hf O O Hf O Hf O O O Hf O Hf O O O O Hf O Hf Hf Hf Hf O O O O O O Hf O O O Hf O Hf O O O O Hf O O Hf Hf O O O Hf O O Hf O Hf O O O Hf Hf O O O Hf Hf O O O O Hf O O O O O O O O Zr Zr O O Mg Zr O Zr Mg Mg O O Mg O", "tags": "10111001101101000101001001100010000101111001000010001111001111100101010121112212222122111221211121121122211112112222121221122112211122122111222111111111111111111111", "positions_angstrom": [[7.803, 2.328, 10.351], [5.072, 6.774, 6.71], [6.58, 5.125, 9.253], [7.767, 4.702, 11.592], [0.99, 8.407, 12.168], [7.881, 7.636, 6.373], [1.552, 8.604, 6.716], [6.078, 8.827, 10.985], [4.945, 5.261, 9.604], [4.148, 9.952, 6.548], [9.073, 1.0, 13.698], [4.889, 6.553, 10.529], [2.979, 3.093, 6.617], [3.492, 2.417, 12.369], [3.766, 5.393, 8.44], [9.77, 1.144, 8.805], [4.413, 2.364, 6.849], [5.214, 7.624, 11.692], [8.202, 1.289, 9.209], [4.534, 3.956, 10.46], [1.189, 4.68, 8.199], [5.832, 3.13, 6.541], [1.849, 0.392, 12.355], [2.469, 7.542, 7.58], [9.342, 5.638, 5.652], [0.726, 6.813, 12.052], [3.412, 0.81, 12.13], [9.357, 4.074, 6.099], [6.7, 7.83, 8.565], [0.802, 9.751, 7.579], [0.835, 6.378, 10.436], [0.252, 5.694, 9.06], [4.373, 0.968, 6.001], [9.897, 6.681, 8.06], [2.63, 5.498, 6.117], [7.999, 7.14, 10.539], [3.447, 0.871, 9.002], [4.321, 0.082, 13.247], [0.539, 9.97, 10.228], [6.073, 2.891, 12.323], [9.868, 6.614, 12.937], [7.42, 2.819, 6.821], [1.883, 1.278, 8.819], [4.301, 4.795, 12.946], [0.444, 3.66, 6.011], [4.423, 2.023, 8.437], [1.805, 4.212, 6.742], [0.62, 0.262, 8.818], [9.798, 10.472, 12.618], [3.784, 10.035, 8.141], [9.432, 7.019, 6.52], [6.34, 7.835, 6.987], [3.783, 8.156, 12.157], [9.399, 4.943, 9.69], [7.23, 8.608, 9.89], [1.888, 5.996, 12.85], [8.34, 2.939, 5.413], [7.462, 1.465, 7.754], [6.084, 7.085, 12.958], [3.784, 0.569, 10.559], [4.6, 3.518, 12.012], [7.943, 5.501, 10.098], [3.086, 5.472, 13.802], [3.541, 6.37, 7.165], [8.438, 3.956, 7.497], [7.85, 10.114, 9.623], [2.795, 9.296, 5.843], [7.597, 3.039, 11.816], [5.598, 9.187, 6.423], [10.066, 4.379, 14.476], [0.24, 7.899, 5.976], [0.641, 9.94, 11.843], [7.727, 3.139, 21.569], [5.914, 3.142, 18.071], [2.32, 6.572, 19.507], [8.844, 1.339, 20.0], [7.727, 10.14, 21.57], [3.889, 1.385, 22.066], [1.066, 1.393, 19.715], [1.223, 6.634, 23.162], [7.771, 1.387, 23.526], [10.255, 6.636, 21.768], [10.254, 3.136, 21.77], [7.354, 3.13, 19.444], [2.518, 4.885, 23.538], [1.224, 3.134, 23.162], [6.084, 6.812, 17.37], [3.628, 6.699, 17.993], [6.384, 1.245, 19.599], [7.77, 4.886, 23.525], [6.478, 3.134, 23.156], [1.153, 4.966, 19.387], [9.141, 4.885, 22.054], [2.237, 3.169, 19.342], [4.896, 4.866, 18.086], [7.474, 10.115, 19.454], [0.077, 1.385, 23.582], [3.714, 10.054, 17.94], [5.134, 4.753, 15.962], [5.331, 1.384, 23.587], [3.604, 8.434, 19.952], [2.094, 9.263, 14.807], [1.224, 10.134, 23.162], [0.077, 4.886, 23.584], [2.477, 6.638, 21.58], [8.917, 10.231, 17.944], [3.758, 8.777, 14.017], [8.832, 4.932, 19.957], [1.22, 0.245, 15.656], [10.253, 10.134, 21.771], [8.602, 2.336, 12.85], [3.554, 1.42, 19.83], [5.002, 10.134, 21.774], [6.478, 6.633, 23.155], [2.518, 1.388, 23.539], [5.33, 8.383, 23.587], [4.87, 8.387, 18.259], [9.141, 1.385, 22.054], [0.924, 10.419, 17.601], [2.476, 3.139, 21.579], [7.728, 6.638, 21.569], [7.665, 6.626, 19.44], [6.335, 8.318, 19.632], [2.518, 8.387, 23.536], [3.89, 8.384, 22.065], [6.355, 5.096, 19.502], [10.004, 8.473, 17.936], [5.331, 4.884, 23.587], [7.77, 8.386, 23.524], [7.8, 0.35, 14.439], [2.348, 10.219, 19.389], [10.035, 1.456, 18.407], [0.076, 8.383, 23.584], [5.002, 3.134, 21.774], [2.256, 1.844, 15.534], [6.478, 10.133, 23.156], [9.141, 8.384, 22.054], [5.306, 8.698, 15.346], [6.347, 9.877, 17.604], [3.778, 6.725, 14.578], [5.002, 6.634, 21.773], [3.889, 4.884, 22.066], [2.476, 10.141, 21.58], [3.655, 4.84, 19.904], [10.186, 1.354, 14.866], [7.786, 6.269, 14.838], [5.113, 1.427, 16.049], [0.412, 5.342, 16.62], [8.783, 3.053, 18.039], [8.913, 8.405, 19.867], [5.834, 6.482, 15.37], [6.264, 10.485, 15.704], [10.225, 8.183, 15.963], [1.171, 8.229, 19.045], [9.996, 4.76, 18.324], [9.776, 6.29, 15.254], [8.986, 6.678, 17.868], [0.863, 3.577, 15.648], [3.932, 3.01, 15.801], [4.891, 1.407, 18.238], [3.408, 3.406, 17.73], [0.782, 2.908, 17.664], [7.922, 6.436, 12.8], [2.586, 4.347, 14.845]]}, "structure_after_r2SCAN": {"cell_angstrom": [10.5, 10.5, 29.0], "elements": "O O O O O O Si O Si Si Si O O O O O Si Si Si O O O O O O Si Si Si O O O Si O O O O Si O O O O Si O O O O Si Si O O Si Si O O Si O O O O O Si Si Si Si O O O Si O O O Si O O Hf O O Hf O Hf O O O Hf O Hf O O O O Hf O Hf Hf Hf Hf O O O O O O Hf O O O Hf O Hf O O O O Hf O O Hf Hf O O O Hf O O Hf O Hf O O O Hf Hf O O O Hf Hf O O O O Hf O O O O O O O O Zr Zr O O Mg Zr O Zr Mg Mg O O Mg O", "tags": "10111001101101000101001001100010000101111001000010001111001111100101010121112212222122111221211121121122211112112222121221122112211122122111222111111111111111111111", "positions_angstrom": [[7.762, 2.372, 10.286], [5.072, 6.774, 6.71], [6.61, 5.168, 9.168], [7.713, 4.743, 11.528], [1.014, 8.439, 12.163], [7.881, 7.636, 6.373], [1.552, 8.604, 6.716], [6.066, 8.887, 10.912], [4.985, 5.273, 9.561], [4.148, 9.952, 6.548], [8.994, 1.039, 13.588], [4.909, 6.578, 10.455], [2.979, 3.093, 6.617], [3.53, 2.431, 12.319], [3.766, 5.393, 8.44], [9.77, 1.144, 8.805], [4.413, 2.364, 6.849], [5.153, 7.704, 11.583], [8.202, 1.289, 9.209], [4.63, 3.931, 10.379], [1.189, 4.68, 8.199], [5.832, 3.13, 6.541], [1.9, 0.397, 12.333], [2.469, 7.542, 7.58], [9.342, 5.638, 5.652], [0.658, 6.869, 11.96], [3.464, 0.824, 12.119], [9.357, 4.074, 6.099], [6.7, 7.83, 8.565], [0.802, 9.751, 7.579], [0.814, 6.495, 10.338], [0.252, 5.694, 9.06], [4.373, 0.968, 6.001], [9.897, 6.681, 8.06], [2.63, 5.498, 6.117], [8.002, 7.17, 10.499], [3.447, 0.871, 9.002], [4.378, 0.09, 13.245], [0.56, 9.968, 10.216], [6.087, 2.908, 12.31], [9.787, 6.687, 12.777], [7.42, 2.819, 6.821], [1.883, 1.278, 8.819], [4.284, 4.858, 12.772], [0.444, 3.66, 6.011], [4.423, 2.023, 8.437], [1.805, 4.212, 6.742], [0.62, 0.262, 8.818], [9.827, 10.527, 12.565], [3.784, 10.035, 8.141], [9.432, 7.019, 6.52], [6.34, 7.835, 6.987], [3.715, 8.278, 11.943], [9.407, 4.945, 9.692], [7.245, 8.625, 9.871], [1.835, 5.977, 12.608], [8.34, 2.939, 5.413], [7.462, 1.465, 7.754], [5.99, 7.166, 12.86], [3.818, 0.572, 10.546], [4.631, 3.534, 11.943], [7.948, 5.535, 10.057], [3.015, 5.492, 13.581], [3.541, 6.37, 7.165], [8.438, 3.956, 7.497], [7.878, 10.124, 9.608], [2.795, 9.296, 5.843], [7.59, 3.087, 11.756], [5.598, 9.187, 6.423], [9.851, 4.512, 14.396], [0.24, 7.899, 5.976], [0.667, 9.965, 11.829], [7.501, 3.304, 21.172], [5.714, 3.298, 17.72], [2.128, 6.72, 19.113], [8.607, 1.516, 19.608], [7.5, 10.305, 21.173], [3.662, 1.551, 21.67], [0.835, 1.542, 19.375], [0.997, 6.8, 22.765], [7.545, 1.553, 23.13], [10.029, 6.802, 21.371], [10.028, 3.301, 21.373], [7.161, 3.288, 19.069], [2.292, 5.05, 23.141], [0.997, 3.3, 22.765], [6.006, 6.891, 17.17], [3.458, 6.857, 17.585], [6.159, 1.395, 19.227], [7.544, 5.052, 23.128], [6.252, 3.299, 22.759], [0.959, 5.113, 19.108], [8.914, 5.051, 21.657], [2.021, 3.31, 19.012], [4.7, 5.01, 17.806], [7.233, 10.276, 19.06], [-0.149, 1.55, 23.185], [3.476, 10.223, 17.524], [4.982, 4.872, 15.672], [5.105, 1.549, 23.191], [3.403, 8.602, 19.538], [1.955, 9.302, 14.67], [0.998, 10.299, 22.765], [-0.15, 5.051, 23.187], [2.251, 6.804, 21.184], [8.7, 10.396, 17.569], [3.558, 8.748, 13.861], [8.615, 5.112, 19.544], [1.12, 0.337, 15.452], [10.027, 10.3, 21.374], [8.647, 2.395, 12.722], [3.344, 1.573, 19.442], [4.775, 10.3, 21.378], [6.251, 6.799, 22.758], [2.292, 1.553, 23.142], [5.104, 8.549, 23.19], [4.657, 8.561, 17.846], [8.915, 1.55, 21.658], [0.708, 10.528, 17.352], [2.25, 3.305, 21.182], [7.502, 6.804, 21.172], [7.422, 6.769, 19.005], [6.11, 8.499, 19.241], [2.292, 8.552, 23.139], [3.664, 8.55, 21.668], [6.146, 5.218, 19.222], [9.813, 8.667, 17.625], [5.104, 5.05, 23.19], [7.544, 8.552, 23.127], [7.645, 0.382, 14.15], [2.147, 10.382, 19.034], [9.804, 1.605, 18.052], [-0.15, 8.549, 23.187], [4.775, 3.3, 21.378], [2.124, 1.934, 15.298], [6.252, 10.299, 22.76], [8.915, 8.55, 21.657], [5.034, 8.719, 15.247], [6.13, 10.056, 17.195], [3.628, 6.768, 14.352], [4.776, 6.799, 21.376], [3.662, 5.05, 21.669], [2.25, 10.306, 21.183], [3.455, 5.017, 19.529], [10.011, 1.418, 14.806], [7.655, 6.356, 14.686], [4.971, 1.624, 15.725], [0.472, 5.523, 16.412], [8.586, 3.215, 17.651], [8.681, 8.525, 19.436], [5.723, 6.58, 15.161], [5.973, 10.62, 15.282], [10.085, 8.385, 15.652], [0.958, 8.355, 18.712], [9.846, 4.884, 18.026], [9.623, 6.444, 15.248], [8.855, 6.792, 17.397], [0.746, 3.72, 15.441], [3.785, 3.148, 15.535], [4.695, 1.567, 17.875], [3.198, 3.564, 17.397], [0.586, 3.07, 17.39], [7.858, 6.5, 12.726], [2.476, 4.366, 14.56]]}, "run_times": ["melt and quench of 2 cells with the learned potential PET-MAD, 64 runs (164 atoms): 2,145 to 4,724 s each on 4 vCPUs (AMD EPYC, Intel Xeon).", "r²SCAN relaxation, 127 runs (164 atoms): 98 to 1,416 s each on 16 vCPUs (AMD EPYC, Intel Xeon).", "HSE06 single point, 4 runs (164 atoms): 370 to 740 s each on 16 vCPUs (AMD EPYC, Intel Xeon)."]}